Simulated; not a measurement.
{"formula": "Na2TeO3", "space_group": "P2_1/c", "property": "infrared spectrum", "method": {"name": "r²SCAN, from the harmonic vibrations at Γ and the Born charges", "program": "dft", "known_error": "In our tests of r²SCAN on 200 measured infrared and Raman lines of 41 crystals, half of the frequencies were within 1.6% and nine in ten within 7%, soft ones worst, but no intensity was compared with a measurement."}, "notes": ["By symmetry, the optical modes are 18Ag + 18Bg, seen in Raman spectra alone; and 17Au + 16Bu, seen in infrared spectra alone.", "Only a few kinds of bond are examined in naming a mode's motion, so it may also stretch others.", "The lines are at their harmonic, transverse frequencies. Stability away from Γ wasn't calculated. Intensities are areas, averaged over directions and for a mole of the formula as it's written. A relative one has the largest as 100, and is null where symmetry forbids the line. Brackets give the direction of the field that is absorbed. Only the main shares of the kinetic energy are given.", "The values leave out spin–orbit coupling.", "The remaining notes are on the crystal's structure and ground state.", "The gap in r²SCAN is typically 20 to 30% too narrow, by our tests."], "caution": "The crystal's structure or ground state is in some doubt; see the notes after the results.", "structure": {"cell": {"a": 4.937, "b": 10.231, "c": 6.84, "beta": 91.95}, "sites": [["Na", "4e", 0.2435, 0.2468, 0.4051], ["Na", "4e", 0.2549, 0.5866, 0.8589], ["Te", "4e", 0.2387, 0.5825, 0.3327], ["O", "4e", 0.14, 0.0954, 0.1501], ["O", "4e", 0.2511, 0.0631, 0.6645], ["O", "4e", 0.2719, 0.7164, 0.145]], "relaxed_in": "r²SCAN", "starting_structure": "a measured one from the Crystallography Open Database"}, "values": {"infrared_active_lines": 33, "strongest_line_cm-1": 633, "its_intensity_km_per_mol": 739, "total_intensity_km_per_mol": 2564, "highest_polar_longitudinal_frequency_cm-1": 745, "lines": [{"frequency_cm-1": 68, "symmetry": "Ag", "relative_intensity": null, "raman_active": true, "kinetic_energy": "Na 52%, Te 35%"}, {"frequency_cm-1": 70, "symmetry": "Au (∥ b)", "relative_intensity": 0, "raman_active": false, "kinetic_energy": "Te 66%, O 20%", "motion": "shifts TeO₃ groups"}, {"frequency_cm-1": 74, "symmetry": "Au (∥ b)", "relative_intensity": 0, "raman_active": false, "kinetic_energy": "Te 70%, O 19%", "motion": "shifts TeO₃ groups"}, {"frequency_cm-1": 86, "symmetry": "Ag", "relative_intensity": null, "raman_active": true, "kinetic_energy": "Te 72%, O 17%", "motion": "shifts TeO₃ groups"}, {"frequency_cm-1": 91, "symmetry": "Bg", "relative_intensity": null, "raman_active": true, "kinetic_energy": "Te 75%, O 16%", "motion": "shifts TeO₃ groups"}, {"frequency_cm-1": 95, "symmetry": "Bu (⊥ b)", "relative_intensity": 0, "raman_active": false, "kinetic_energy": "Te 58%, Na 32%", "motion": "shifts TeO₃ groups"}, {"frequency_cm-1": 99, "symmetry": "Ag", "relative_intensity": null, "raman_active": true, "kinetic_energy": "Te 70%, O 20%", "motion": "shifts TeO₃ groups"}, {"frequency_cm-1": 103, "symmetry": "Bg", "relative_intensity": null, "raman_active": true, "kinetic_energy": "Te 80%, O 17%", "motion": "shifts TeO₃ groups"}, {"frequency_cm-1": 111, "symmetry": "Bu (⊥ b)", "relative_intensity": 4, "raman_active": false, "kinetic_energy": "Na 61%, Te 28%"}, {"frequency_cm-1": 113, "symmetry": "Bg", "relative_intensity": null, "raman_active": true, "kinetic_energy": "Te 73%, O 16%", "motion": "shifts TeO₃ groups"}, {"frequency_cm-1": 119, "symmetry": "Ag", "relative_intensity": null, "raman_active": true, "kinetic_energy": "Na 52%, Te 39%"}, {"frequency_cm-1": 131, "symmetry": "Au (∥ b)", "relative_intensity": 7, "raman_active": false, "kinetic_energy": "Na 79%"}, {"frequency_cm-1": 146, "symmetry": "Ag", "relative_intensity": null, "raman_active": true, "kinetic_energy": "Na 73%, O 24%"}, {"frequency_cm-1": 149, "symmetry": "Bu (⊥ b)", "relative_intensity": 2, "raman_active": false, "kinetic_energy": "Na 78%, O 15%"}, {"frequency_cm-1": 149, "symmetry": "Bg", "relative_intensity": null, "raman_active": true, "kinetic_energy": "Na 83%"}, {"frequency_cm-1": 152, "symmetry": "Ag", "relative_intensity": null, "raman_active": true, "kinetic_energy": "Na 58%, O 35%"}, {"frequency_cm-1": 161, "symmetry": "Bu (⊥ b)", "relative_intensity": 2, "raman_active": false, "kinetic_energy": "Na 60%, O 22%, Te 18%"}, {"frequency_cm-1": 162, "symmetry": "Bg", "relative_intensity": null, "raman_active": true, "kinetic_energy": "Na 80%, O 18%"}, {"frequency_cm-1": 166, "symmetry": "Bg", "relative_intensity": null, "raman_active": true, "kinetic_energy": "Na 80%, O 20%"}, {"frequency_cm-1": 167, "symmetry": "Au (∥ b)", "relative_intensity": 1, "raman_active": false, "kinetic_energy": "Na 86%"}, {"frequency_cm-1": 172, "symmetry": "Au (∥ b)", "relative_intensity": 2, "raman_active": false, "kinetic_energy": "Na 67%, O 29%"}, {"frequency_cm-1": 172, "symmetry": "Bu (⊥ b)", "relative_intensity": 8, "raman_active": false, "kinetic_energy": "Na 59%, O 37%"}, {"frequency_cm-1": 173, "symmetry": "Ag", "relative_intensity": null, "raman_active": true, "kinetic_energy": "Na 54%, O 43%"}, {"frequency_cm-1": 174, "symmetry": "Au (∥ b)", "relative_intensity": 3, "raman_active": false, "kinetic_energy": "Na 51%, O 44%"}, {"frequency_cm-1": 176, "symmetry": "Bg", "relative_intensity": null, "raman_active": true, "kinetic_energy": "Na 64%, O 34%"}, {"frequency_cm-1": 180, "symmetry": "Au (∥ b)", "relative_intensity": 2, "raman_active": false, "kinetic_energy": "Na 62%, O 35%"}, {"frequency_cm-1": 188, "symmetry": "Bu (⊥ b)", "relative_intensity": 2, "raman_active": false, "kinetic_energy": "O 54%, Na 46%"}, {"frequency_cm-1": 194, "symmetry": "Bg", "relative_intensity": null, "raman_active": true, "kinetic_energy": "Na 87%"}, {"frequency_cm-1": 194, "symmetry": "Ag", "relative_intensity": null, "raman_active": true, "kinetic_energy": "Na 53%, O 47%"}, {"frequency_cm-1": 196, "symmetry": "Ag", "relative_intensity": null, "raman_active": true, "kinetic_energy": "Na 52%, O 46%"}, {"frequency_cm-1": 198, "symmetry": "Bu (⊥ b)", "relative_intensity": 3, "raman_active": false, "kinetic_energy": "Na 76%, O 22%"}, {"frequency_cm-1": 201, "symmetry": "Bg", "relative_intensity": null, "raman_active": true, "kinetic_energy": "O 75%, Na 20%", "motion": "turns TeO₃ groups"}, {"frequency_cm-1": 209, "symmetry": "Au (∥ b)", "relative_intensity": 2, "raman_active": false, "kinetic_energy": "O 62%, Na 33%", "motion": "turns TeO₃ groups"}, {"frequency_cm-1": 211, "symmetry": "Ag", "relative_intensity": null, "raman_active": true, "kinetic_energy": "Na 74%, O 22%"}, {"frequency_cm-1": 215, "symmetry": "Bu (⊥ b)", "relative_intensity": 5, "raman_active": false, "kinetic_energy": "O 68%, Na 29%", "motion": "turns TeO₃ groups"}, {"frequency_cm-1": 222, "symmetry": "Au (∥ b)", "relative_intensity": 0, "raman_active": false, "kinetic_energy": "O 88%", "motion": "turns TeO₃ groups"}, {"frequency_cm-1": 230, "symmetry": "Bg", "relative_intensity": null, "raman_active": true, "kinetic_energy": "O 82%, Na 17%", "motion": "turns TeO₃ groups"}, {"frequency_cm-1": 237, "symmetry": "Bu (⊥ b)", "relative_intensity": 15, "raman_active": false, "kinetic_energy": "O 52%, Na 45%"}, {"frequency_cm-1": 242, "symmetry": "Ag", "relative_intensity": null, "raman_active": true, "kinetic_energy": "Na 63%, O 32%"}, {"frequency_cm-1": 244, "symmetry": "Au (∥ b)", "relative_intensity": 5, "raman_active": false, "kinetic_energy": "Na 79%"}, {"frequency_cm-1": 251, "symmetry": "Au (∥ b)", "relative_intensity": 0, "raman_active": false, "kinetic_energy": "Na 83%"}, {"frequency_cm-1": 252, "symmetry": "Bg", "relative_intensity": null, "raman_active": true, "kinetic_energy": "Na 88%"}, {"frequency_cm-1": 257, "symmetry": "Bu (⊥ b)", "relative_intensity": 2, "raman_active": false, "kinetic_energy": "Na 64%, O 30%"}, {"frequency_cm-1": 262, "symmetry": "Bg", "relative_intensity": null, "raman_active": true, "kinetic_energy": "O 52%, Na 43%"}, {"frequency_cm-1": 267, "symmetry": "Ag", "relative_intensity": null, "raman_active": true, "kinetic_energy": "O 50%, Na 45%"}, {"frequency_cm-1": 322, "symmetry": "Bu (⊥ b)", "relative_intensity": 8, "raman_active": false, "kinetic_energy": "O 93%", "motion": "bends TeO₃ groups"}, {"frequency_cm-1": 330, "symmetry": "Au (∥ b)", "relative_intensity": 14, "raman_active": false, "kinetic_energy": "O 90%", "motion": "bends TeO₃ groups"}, {"frequency_cm-1": 332, "symmetry": "Ag", "relative_intensity": null, "raman_active": true, "kinetic_energy": "O 91%", "motion": "bends TeO₃ groups"}, {"frequency_cm-1": 335, "symmetry": "Bg", "relative_intensity": null, "raman_active": true, "kinetic_energy": "O 91%", "motion": "bends TeO₃ groups"}, {"frequency_cm-1": 349, "symmetry": "Au (∥ b)", "relative_intensity": 5, "raman_active": false, "kinetic_energy": "O 94%", "motion": "bends TeO₃ groups"}, {"frequency_cm-1": 351, "symmetry": "Ag", "relative_intensity": null, "raman_active": true, "kinetic_energy": "O 95%", "motion": "bends TeO₃ groups"}, {"frequency_cm-1": 351, "symmetry": "Bu (⊥ b)", "relative_intensity": 32, "raman_active": false, "kinetic_energy": "O 82%, Te 16%", "motion": "bends TeO₃ groups"}, {"frequency_cm-1": 362, "symmetry": "Bg", "relative_intensity": null, "raman_active": true, "kinetic_energy": "O 93%", "motion": "bends TeO₃ groups"}, {"frequency_cm-1": 363, "symmetry": "Bu (⊥ b)", "relative_intensity": 2, "raman_active": false, "kinetic_energy": "O 93%", "motion": "bends TeO₃ groups"}, {"frequency_cm-1": 364, "symmetry": "Au (∥ b)", "relative_intensity": 2, "raman_active": false, "kinetic_energy": "O 85%", "motion": "bends TeO₃ groups"}, {"frequency_cm-1": 386, "symmetry": "Ag", "relative_intensity": null, "raman_active": true, "kinetic_energy": "O 88%", "motion": "bends TeO₃ groups"}, {"frequency_cm-1": 396, "symmetry": "Bg", "relative_intensity": null, "raman_active": true, "kinetic_energy": "O 87%", "motion": "bends TeO₃ groups"}, {"frequency_cm-1": 633, "symmetry": "Bu (⊥ b)", "relative_intensity": 100, "raman_active": false, "kinetic_energy": "O 89%", "motion": "stretches Te–O antisymmetrically"}, {"frequency_cm-1": 638, "symmetry": "Au (∥ b)", "relative_intensity": 26, "raman_active": false, "kinetic_energy": "O 89%", "motion": "stretches Te–O antisymmetrically"}, {"frequency_cm-1": 649, "symmetry": "Ag", "relative_intensity": null, "raman_active": true, "kinetic_energy": "O 88%", "motion": "stretches Te–O antisymmetrically"}, {"frequency_cm-1": 657, "symmetry": "Ag", "relative_intensity": null, "raman_active": true, "kinetic_energy": "O 88%", "motion": "stretches Te–O antisymmetrically"}, {"frequency_cm-1": 657, "symmetry": "Bg", "relative_intensity": null, "raman_active": true, "kinetic_energy": "O 89%", "motion": "stretches Te–O antisymmetrically"}, {"frequency_cm-1": 660, "symmetry": "Au (∥ b)", "relative_intensity": 58, "raman_active": false, "kinetic_energy": "O 88%", "motion": "stretches Te–O antisymmetrically"}, {"frequency_cm-1": 675, "symmetry": "Bg", "relative_intensity": null, "raman_active": true, "kinetic_energy": "O 87%", "motion": "stretches Te–O antisymmetrically"}, {"frequency_cm-1": 690, "symmetry": "Bu (⊥ b)", "relative_intensity": 32, "raman_active": false, "kinetic_energy": "O 91%", "motion": "stretches Te–O"}, {"frequency_cm-1": 703, "symmetry": "Ag", "relative_intensity": null, "raman_active": true, "kinetic_energy": "O 91%", "motion": "stretches Te–O"}, {"frequency_cm-1": 713, "symmetry": "Au (∥ b)", "relative_intensity": 0, "raman_active": false, "kinetic_energy": "O 93%", "motion": "stretches Te–O symmetrically"}, {"frequency_cm-1": 727, "symmetry": "Bu (⊥ b)", "relative_intensity": 5, "raman_active": false, "kinetic_energy": "O 88%", "motion": "stretches Te–O antisymmetrically"}, {"frequency_cm-1": 732, "symmetry": "Bg", "relative_intensity": null, "raman_active": true, "kinetic_energy": "O 91%", "motion": "stretches Te–O"}]}, "ground_state": {"method": "r²SCAN", "program": "dft", "energy_above_hull_meV_per_atom": 0, "magnetic_order": "none"}, "notes_on_the_results": {"notes": ["The Born charges, as means over directions and each element's atoms, are 1.10 for Na, 3.02 for Te and −1.74 for O. A line's dipole needn't follow from the mean Born charges, since their principal values run from 2.29 to 3.65 for Te and from −3.11 to −1.06 for O.", "The remaining notes are on the crystal's structure and ground state.", "Learned potentials relaxed some other structures of this formula and put them higher, and DFT didn't calculate them, so one may still be lower."]}, "run_times": {"this_property": ["r²SCAN DFPT Γ-point phonons, permittivity and Born charges with their ground state (24 atoms, 36 k-points, further k-points of its own for the field's response): 2.6 min on 16 vCPUs (Intel Xeon)."]}}